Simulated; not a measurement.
{"formula": "Cs2Bi2NpS6", "space_group": "C2/m", "property": "magnetic ground state among collinear orders", "method": {"name": "r²SCAN+rVV10", "program": "dft", "known_error": "On compounds of Ce, Yb and the actinides in our tests, it told rightly whether a magnet has a net moment or is an antiferromagnet in 29 of 41, and gave moments to 30 of 43 that have no magnetic order."}, "notes": ["The moments are spins alone, and a site's is that within a sphere whose radius is about 0.4 of its atom's shortest bond.", "A label such as S1 counts that element's sites, in the structure's order.", "The values with spin–orbit coupling rest on a further run, with no atom moved and the spins started along c. All the others leave it out. A small change in an actinide's spin doesn't show that the coupling matters little.", "A partly filled 5f shell has several states in r²SCAN, and a calculation can end in one that is up to 0.1 eV per atom above the lowest, with another gap and another ranking of the magnetic orders.", "The moments on neptunium are the spins alone, without the orbital moment, which opposes the spin and is usually as large or larger. The real moments on neptunium, and their order, may be quite different, or they may vanish.", "r²SCAN puts the filled 5f levels of neptunium too high and the empty ones too low, so the real gap may be much wider than r²SCAN's.", "The nearest spins form triangles, whose three spins can't all be opposed. So a non-collinear order, which this search leaves out, may be lower."], "caution": "Some of these results are doubtful; see the notes after them.", "structure": {"cell": {"a": 7.035, "b": 12.18, "c": 8.561, "beta": 106.61}, "sites": [["Cs", "4g", 0, 0.1705, 0], ["Bi", "4h", 0, 0.3326, 0.5], ["Np", "2c", 0, 0, 0.5], ["S", "4i", 0.2555, 0, 0.3157], ["S", "8j", 0.2246, 0.1605, 0.6848]], "relaxed_in": "r²SCAN+rVV10", "starting_structure": "a calculated one from the Alexandria database"}, "values": {"magnetic_order": "antiferromagnetic", "kind_of_order_is_decided_in_this_method": true, "net_moment_μB_per_formula_unit": 0.0, "site_moments_μB": {"Np": [2.94, -2.94], "S1": [0.04, -0.04], "S2": [0.03, -0.03]}, "with_spin_orbit": {"sizes_of_spin_moments_μB": {"Np": 2.8}}, "without_it_on_the_same_k_points": {"sizes_of_spin_moments_μB": {"Np": 2.94}}, "list_of_orders": [{"order": "the ground state's order (spins opposed in 2/3 of the Np–Np pairs at 7.03 Å and all at 8.56 Å)", "energy_meV_per_magnetic_atom": -0.7}, {"order": "spins opposed in 2/3 of the Np–Np pairs at 7.03 Å and none at 8.56 Å", "energy_meV_per_magnetic_atom": -0.6}, {"order": "parallel spins", "energy_meV_per_magnetic_atom": 0}, {"order": "spins opposed in none of the Np–Np pairs at 7.03 Å and all at 8.56 Å", "energy_meV_per_magnetic_atom": 0.1}]}, "ground_state": {"method": "r²SCAN+rVV10", "program": "dft", "energy_above_hull_meV_per_atom": 0}, "notes_on_the_results": {"notes": ["By their coarse meshes of k-points, the list's energies can be several meV off.", "Spins are opposed in 2/3 of the Np–Np pairs at 7.03 Å and in all at 8.56 Å. With its spins parallel, the net moment is 3.00 μB per formula unit, which counts the spin outside the spheres too. The spins lie 7.0 Å or more apart and hardly couple, so they would be paramagnetic at all but the lowest temperatures.", "This is the lowest state found from seven collinear starts. The list's distances and energies, per Np, are from rougher runs with fewer k-points, on the structure relaxed from parallel spins. With the full k-points, and relaxed only where that promised a gain, this state lies 0.6 meV per Np below parallel spins. Relaxing this order promised next to no gain, so its structure is the one to which the parallel start relaxed. The list leaves out the state without moments, which lies at +2249."]}}